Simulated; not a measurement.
{"subject": "A step of wet etching: the Al–O bond of Al(OH)F(H₂O)–OAl(OH)₂(H₂O), attacked in water by H₂O₂, keeping its O–O bond, with 3 further water molecules", "context": "The cluster is a free molecule that stands for one site of Al₂O₃, with no lattice to hold it. A metal starts with at most four neighbours here, fewer than it has in many solids, and so may react far more easily than its film. Its levels include its uptake of water, which is taken to be fast, so they aren't like for like with a nonmetal's. It can take up only the case's own few waters, which it shares with any second metal, so it may still have too few. The etchant is met in peroxide baths. Clusters and etchants are crossed systematically, so this needn't be a workable etch, and one step's rate isn't a film's etch rate.", "cluster_smiles": "[OH][Al]([OH])(<-[OH2])[O:2][Al:1]([OH])(<-[OH2])[F]", "etchant_smiles": "[OH:3]O", "numbered_atoms": "1 is the centre, 2 leaves it, and 3 or an atom like it attacks. Protons on N, O, S and halogens are free to move, so the names are of the starting forms.", "total_charge": 0, "method": {"search": "A learned potential (OrbMol-v2), with a correction for the solvent that we fitted to DFT, searched at random for the complexes, intermediates and saddles, with protons passing directly or by way of the other molecules. It kept only paths on which the named etchant breaks the named bond, though a water may bind the centre too, and which leave the cluster's other bonds whole. So an attack by another of the molecules, on another bond or on a capping group may be faster. It also left out structures with a further bridge to a metal, which can be much lower. Most of that search ran on a quicker network that we taught to copy the potential, which then refined the lowest. A second search tried more of the waters on each metal, and other ways of sharing them and their protons, at the minima and saddles of the likelier paths, and a third did so again at those that then seemed to decide the barrier. DFT converged those that seemed clearly lower, and ωB97M-V chose among them. B3LYP-D4 binds each of a metal's ligands about 10 kJ/mol more weakly than ωB97M-V. That, and its liking for H₃O⁺, were then allowed for in choosing those forms, the paths and the side wells. All structures are closed shells, so no path by way of radicals, or of the solid's own electrons and holes, was searched.", "structures_and_vibrations": "B3LYP-D4 in PySCF, in a C-PCM continuum of water with SMD's radii (but at least 2 Å for metals), then converged the lowest candidates, followed each saddle downhill to both its ends by relaxations in short steps, and gave the vibrations, by differences of its forces. Its basis is def2-SVP on H to F, and def2-TZVP on heavier atoms without the main groups' f functions, with diffuse functions on N, chalcogens and halogens. Every structure, vibration and energy here is from DFT or beyond. ", "energies": "Final energies are single points by PySCF, in the def2-TZVPD basis with density fitting, in SMD's continuum of water at 25 °C, with SMD18's radii for Br and I and at least 2 Å for each metal. Elements past Kr have def2's scalar-relativistic core potentials, and there is no other relativity, no spin–orbit coupling and no counterpoise correction. The second continuum is C-PCM, with 1.2 times the van der Waals radii (1.32 Å for H, and at least 2.4 Å for metals) and no surface tensions. The values in a vacuum are on the same structures. There most ions with two or more negative charges don't bind their last electrons, which only the basis holds in. CCSD(T) is a composite estimate of its basis limit in a vacuum, with ωB97M-V's solvation energy added: Hartree–Fock in quadruple zeta, MP2's correlation extrapolated from triple and quadruple zeta (both by PySCF), and Psi4's DLPNO-CCSD(T) less its local MP2 in triple zeta, with its normal cut-offs, but for a tight one on pairs and looser ones on triples. The bases are jun-cc-pV(n+d)Z for H, B to F and Al to Cl, cc-pwCVnZ for the d block, and aug-cc-pwCVnZ less its highest diffuse shell for the heavier p block, with core potentials from Cu on. The d block's outer cores and the heavier p block's d shells are correlated, and other cores are frozen. On 14 small reactions of ours, the local approximation was 0.014 eV (0.6% of their mean size) from canonical CCSD(T) on average, and at most 0.04 eV (3%), and bound every complex a little too weakly.", "charges_and_bond_orders": "Charges, Wiberg's bond orders (both in intrinsic atomic orbitals) and frontier levels are ωB97M-V's in SMD. Atoms are numbered by their lines in that point's own structure, and angles are in degrees.", "free_energies": "A free energy adds to each method's energy the zero-point and thermal terms of a rigid rotor and harmonic oscillator, with Grimme's free-rotor entropy for soft modes, at 1 mol/L. Each state is the lowest arrangement that was found for it, with no symmetry number or entropy of conformers, so values are for one bond. Changes of conformer and of hydrogen bonds, the moves of protons away from an intermediate's centre or within the reactants' and products' complexes, and a metal's uptake of water are all taken to be fast.", "barriers_and_rates": "The barrier is the largest rise in free energy along the path, from the separate reactants, their complex, or any intermediate that is reached before that rise's top. B3LYP-D4, with estimated thermal terms, judges which minima off the path are so reached. But where such a minimum seemed deep enough to raise the barrier, and its way in lay within about 30 kJ/mol of that top, ωB97M-V at 25 °C settles it for all methods. Every method's barrier is along the path that is lowest by ωB97M-V, which needn't be its own lowest. Rates are Eyring's, with no tunnelling or recrossing. The continuum is that of pure water at 25 °C at every temperature, which is a rough stand-in for a hot or concentrated bath, and its own entropy is counted in the energy. Bringing molecules together costs a gas's entropy here, so a barrier from the separate reactants probably grows too fast with temperature, by roughly 15 kJ/mol in 100 K, and these rates give no reliable activation energy."}, "known_errors": "These calculations missed their check against measurements, in every method. On 31 measured rates of molecules in water, ωB97M-V's barriers are 13 kJ/mol (17%) off on average, which is over a hundredfold in rate. It orders 49 of 53 clearly different pairs of molecules' rates rightly, but its differences are about as far off as the measured ones are large. Against 19 etch rates of Si, Ge and their compounds, each taken as one site's barrier, it's 27 kJ/mol (30%) off, and orders only 16 of 21 clear pairs rightly, so it doesn't predict selectivities. Its 22 activation energies are 30 kJ/mol (51%) too low on average. No molecule tested an oxidation, fluoride's attack on Si, or any bond of Si or Ge but Si–O, and nothing tested HfO₂, ZrO₂, a low-k film or any III–V compound but AlN. For metals, ωB97M-V's barriers are 15 kJ/mol (29%) too low on average for eight exchanges on dissolved Al and Ga. Against nine etch rates of metals' oxides they are 44 (54%) too low, and order only 8 of 14 clear pairs rightly. In our own tests, three new searches in place of the one, with an earlier and less thorough way of following them up, moved 102 barriers by 4 kJ/mol (6%) on average, 13 of them by over 10, and by at most 26. Converging and vibrating the structures again in a triple-zeta basis on every atom moved 21 smaller cases' barriers by 1.2 kJ/mol (1.4%) on average, and by at most 4. The forces leave out the grid's response. Adding it, on a finer grid, moved 34 structures' free energies by 0.3 kJ/mol on average (0.4% of a typical barrier), and by at most 3.", "separate_reactants": {"about": "The zero of every level is the cluster alone at 1 mol/L, and the etchant together with its waters at 1 mol/L, each in the continuum. The cluster's form has OH(Al) and OH(Al)(Al) in place of the named form's O(Al)(Al) and OH₂(Al), since none was found that is clearly lower by ωB97M-V. Its metal has taken up no more water there, so the other levels include any that it then binds.", "cluster": {"centre": "Al6", "centre's_charge": 1.63, "centre's_neighbours": [{"atoms": "Al6–O5", "group": "OH(Al), which leaves", "length_ang": 1.831, "bond_order": 0.42, "charge": -0.9, "hydrogen_bonds_accepted": 0}, {"atoms": "Al6–O7", "group": "OH", "length_ang": 1.731, "bond_order": 0.67, "charge": -0.99, "hydrogen_bonds_accepted": 0, "angle_from_the_leaving_atom": 112}, {"atoms": "Al6–O8", "group": "OH", "length_ang": 1.767, "bond_order": 0.54, "charge": -0.9, "hydrogen_bonds_accepted": 1, "angle_from_the_leaving_atom": 100}, {"atoms": "Al6–F9", "group": "F", "length_ang": 1.7, "bond_order": 0.56, "charge": -0.66, "hydrogen_bonds_accepted": 0, "angle_from_the_leaving_atom": 107}], "highest_filled_eV": -11.064, "lowest_empty_eV": 0.418}, "etchant_with_its_waters": {"molecules": "H₂O₂ + 3 H₂O", "highest_filled_eV": -10.452}}, "mechanism": "binding first: the metal takes a new group, beside its waters or in place of one, and the bond breaks afterwards", "lowest_path_found": [{"point": "the reactants' complex", "molecules": "Al₂H₁₁O₈F + H₂O₂ + H₂O", "free_energy_at_25_C_kJ_per_mol": {"ωB97M-V": -26.5, "PBE0-D3(BJ)": -19.7, "r²SCAN-D4": -35.5, "LC-ωPBE-D3(BJ)": -22.4, "ωB97M-V in C-PCM": -36.4}, "energy_without_thermal_terms_by_ωB97M-V_kJ_per_mol": -108.5, "centre": "Al6", "centre's_charge": 1.49, "centre's_neighbours": [{"atoms": "Al6–O5", "group": "OH(Al), which leaves", "length_ang": 1.917, "bond_order": 0.36, "charge": -0.89, "hydrogen_bonds_accepted": 0}, {"atoms": "Al6–O7", "group": "OH₂", "length_ang": 1.978, "bond_order": 0.34, "charge": -0.71, "hydrogen_bonds_accepted": 0, "angle_from_the_leaving_atom": 85}, {"atoms": "Al6–O8", "group": "OH₂", "length_ang": 2.034, "bond_order": 0.3, "charge": -0.69, "hydrogen_bonds_accepted": 0, "angle_from_the_leaving_atom": 85}, {"atoms": "Al6–F9", "group": "F", "length_ang": 1.761, "bond_order": 0.49, "charge": -0.69, "hydrogen_bonds_accepted": 0, "angle_from_the_leaving_atom": 170}, {"atoms": "Al6–O13", "group": "OH₂", "length_ang": 1.947, "bond_order": 0.36, "charge": -0.73, "hydrogen_bonds_accepted": 0, "angle_from_the_leaving_atom": 94}, {"atoms": "Al6–O14", "group": "OH", "length_ang": 1.825, "bond_order": 0.5, "charge": -0.94, "hydrogen_bonds_accepted": 1, "angle_from_the_leaving_atom": 88}]}, {"point": "saddle 1", "what": "Between the two ends of its descents, Al6–O10 forms.", "unstable_mode_per_cm": "62i", "that_mode_mostly_changes": ["Al6–O10"], "free_energy_at_25_C_kJ_per_mol": {"ωB97M-V": 1.2, "PBE0-D3(BJ)": 6.3, "r²SCAN-D4": -8.0, "LC-ωPBE-D3(BJ)": 6.8, "ωB97M-V in C-PCM": -12.2}, "energy_without_thermal_terms_by_ωB97M-V_kJ_per_mol": -80.7, "centre": "Al6", "centre's_charge": 1.51, "centre's_neighbours": [{"atoms": "Al6–O5", "group": "OH(Al), which leaves", "length_ang": 1.895, "bond_order": 0.39, "charge": -0.89, "hydrogen_bonds_accepted": 0}, {"atoms": "Al6–O7", "group": "OH₂", "length_ang": 1.886, "bond_order": 0.4, "charge": -0.74, "hydrogen_bonds_accepted": 0, "angle_from_the_leaving_atom": 87}, {"atoms": "Al6–O8", "group": "OH₂", "length_ang": 1.967, "bond_order": 0.35, "charge": -0.71, "hydrogen_bonds_accepted": 0, "angle_from_the_leaving_atom": 167}, {"atoms": "Al6–F9", "group": "F", "length_ang": 1.735, "bond_order": 0.52, "charge": -0.68, "hydrogen_bonds_accepted": 0, "angle_from_the_leaving_atom": 100}, {"atoms": "Al6–O10", "group": "OH(O)", "length_ang": 2.573, "bond_order": 0.14, "charge": -0.39, "hydrogen_bonds_accepted": 1, "angle_from_the_leaving_atom": 82}, {"atoms": "Al6–O14", "group": "OH", "length_ang": 1.805, "bond_order": 0.53, "charge": -0.94, "hydrogen_bonds_accepted": 1, "angle_from_the_leaving_atom": 90}]}, {"point": "intermediate 1", "what": "an intermediate with the bond whole, and a new group other than water on the metal", "molecules": "Al₂H₁₁O₉F + 2 H₂O", "free_energy_at_25_C_kJ_per_mol": {"ωB97M-V": -14.2, "PBE0-D3(BJ)": -6.4, "r²SCAN-D4": -23.6, "LC-ωPBE-D3(BJ)": -10.0, "ωB97M-V in C-PCM": -29.8}, "energy_without_thermal_terms_by_ωB97M-V_kJ_per_mol": -90.5, "centre": "Al6", "centre's_charge": 1.48, "centre's_neighbours": [{"atoms": "Al6–O5", "group": "OH(Al), which leaves", "length_ang": 1.917, "bond_order": 0.36, "charge": -0.9, "hydrogen_bonds_accepted": 0}, {"atoms": "Al6–O7", "group": "OH₂", "length_ang": 1.94, "bond_order": 0.36, "charge": -0.73, "hydrogen_bonds_accepted": 0, "angle_from_the_leaving_atom": 88}, {"atoms": "Al6–O8", "group": "OH₂", "length_ang": 1.943, "bond_order": 0.35, "charge": -0.72, "hydrogen_bonds_accepted": 0, "angle_from_the_leaving_atom": 87}, {"atoms": "Al6–F9", "group": "F", "length_ang": 1.756, "bond_order": 0.49, "charge": -0.69, "hydrogen_bonds_accepted": 0, "angle_from_the_leaving_atom": 176}, {"atoms": "Al6–O10", "group": "OH(O)", "length_ang": 2.118, "bond_order": 0.28, "charge": -0.38, "hydrogen_bonds_accepted": 0, "angle_from_the_leaving_atom": 87}, {"atoms": "Al6–O14", "group": "OH", "length_ang": 1.828, "bond_order": 0.5, "charge": -0.95, "hydrogen_bonds_accepted": 1, "angle_from_the_leaving_atom": 88}]}, {"point": "saddle 2", "what": "Between the two ends of its descents, H21 moves from O13 to O8, H25 moves from O10 to O12 and H27 moves from O12 to O13.", "unstable_mode_per_cm": "783i", "that_mode_mostly_changes": ["O13–H27", "O12–H27"], "free_energy_at_25_C_kJ_per_mol": {"ωB97M-V": 11.3, "PBE0-D3(BJ)": 9.8, "r²SCAN-D4": -13.5, "LC-ωPBE-D3(BJ)": 10.3, "ωB97M-V in C-PCM": -4.7}, "energy_without_thermal_terms_by_ωB97M-V_kJ_per_mol": -56.7, "centre": "Al6", "centre's_charge": 1.47, "centre's_neighbours": [{"atoms": "Al6–O5", "group": "OH(Al), which leaves", "length_ang": 1.925, "bond_order": 0.36, "charge": -0.89, "hydrogen_bonds_accepted": 0}, {"atoms": "Al6–O7", "group": "OH₂", "length_ang": 1.972, "bond_order": 0.33, "charge": -0.72, "hydrogen_bonds_accepted": 0, "angle_from_the_leaving_atom": 87}, {"atoms": "Al6–O8", "group": "OH", "length_ang": 1.851, "bond_order": 0.48, "charge": -0.89, "hydrogen_bonds_accepted": 1, "angle_from_the_leaving_atom": 178}, {"atoms": "Al6–F9", "group": "F", "length_ang": 1.768, "bond_order": 0.48, "charge": -0.69, "hydrogen_bonds_accepted": 0, "angle_from_the_leaving_atom": 89}, {"atoms": "Al6–O10", "group": "O(O)", "length_ang": 1.926, "bond_order": 0.38, "charge": -0.52, "hydrogen_bonds_accepted": 1, "angle_from_the_leaving_atom": 86}, {"atoms": "Al6–O14", "group": "OH₂", "length_ang": 2.0, "bond_order": 0.31, "charge": -0.71, "hydrogen_bonds_accepted": 0, "angle_from_the_leaving_atom": 88}], "other_changing_bonds": [{"atoms": "O8–H21", "length_ang": 1.415, "bond_order": 0.26}, {"atoms": "O10–H25", "length_ang": 1.399, "bond_order": 0.25}, {"atoms": "O12–H25", "length_ang": 1.071, "bond_order": 0.58}, {"atoms": "O12–H27", "length_ang": 1.183, "bond_order": 0.45}, {"atoms": "O13–H21", "length_ang": 1.071, "bond_order": 0.59}, {"atoms": "O13–H27", "length_ang": 1.236, "bond_order": 0.4}]}, {"point": "intermediate 2", "what": "an intermediate with the bond whole, and a new group other than water on the metal", "molecules": "Al₂H₁₁O₉F + 2 H₂O", "free_energy_at_25_C_kJ_per_mol": {"ωB97M-V": -21.6, "PBE0-D3(BJ)": -12.4, "r²SCAN-D4": -30.6, "LC-ωPBE-D3(BJ)": -14.4, "ωB97M-V in C-PCM": -40.8}, "energy_without_thermal_terms_by_ωB97M-V_kJ_per_mol": -103.4, "centre": "Al6", "centre's_charge": 1.49, "centre's_neighbours": [{"atoms": "Al6–O5", "group": "OH(Al), which leaves", "length_ang": 1.898, "bond_order": 0.38, "charge": -0.89, "hydrogen_bonds_accepted": 0}, {"atoms": "Al6–O7", "group": "OH₂", "length_ang": 1.987, "bond_order": 0.33, "charge": -0.71, "hydrogen_bonds_accepted": 0, "angle_from_the_leaving_atom": 178}, {"atoms": "Al6–O8", "group": "OH₂", "length_ang": 1.969, "bond_order": 0.33, "charge": -0.71, "hydrogen_bonds_accepted": 0, "angle_from_the_leaving_atom": 93}, {"atoms": "Al6–F9", "group": "F", "length_ang": 1.753, "bond_order": 0.49, "charge": -0.69, "hydrogen_bonds_accepted": 0, "angle_from_the_leaving_atom": 92}, {"atoms": "Al6–O10", "group": "O(O)", "length_ang": 1.88, "bond_order": 0.43, "charge": -0.56, "hydrogen_bonds_accepted": 1, "angle_from_the_leaving_atom": 91}, {"atoms": "Al6–O14", "group": "OH₂", "length_ang": 1.945, "bond_order": 0.36, "charge": -0.73, "hydrogen_bonds_accepted": 0, "angle_from_the_leaving_atom": 90}]}, {"point": "saddle 3", "what": "Between the two ends of its descents, Al6–O5 breaks.", "unstable_mode_per_cm": "58i", "that_mode_mostly_changes": ["O5–Al6"], "free_energy_at_25_C_kJ_per_mol": {"ωB97M-V": 24.2, "PBE0-D3(BJ)": 25.3, "r²SCAN-D4": 9.6, "LC-ωPBE-D3(BJ)": 27.5, "ωB97M-V in C-PCM": 18.1}, "energy_without_thermal_terms_by_ωB97M-V_kJ_per_mol": -56.8, "centre": "Al6", "centre's_charge": 1.52, "centre's_neighbours": [{"atoms": "Al6–O5", "group": "OH(Al), which leaves", "length_ang": 2.965, "bond_order": 0.08, "charge": -0.91, "hydrogen_bonds_accepted": 1}, {"atoms": "Al6–O7", "group": "OH₂", "length_ang": 1.918, "bond_order": 0.37, "charge": -0.72, "hydrogen_bonds_accepted": 0, "angle_from_the_leaving_atom": 84}, {"atoms": "Al6–O8", "group": "OH₂", "length_ang": 1.889, "bond_order": 0.4, "charge": -0.74, "hydrogen_bonds_accepted": 0, "angle_from_the_leaving_atom": 78}, {"atoms": "Al6–F9", "group": "F", "length_ang": 1.721, "bond_order": 0.53, "charge": -0.67, "hydrogen_bonds_accepted": 0, "angle_from_the_leaving_atom": 178}, {"atoms": "Al6–O10", "group": "O(O)", "length_ang": 1.828, "bond_order": 0.53, "charge": -0.62, "hydrogen_bonds_accepted": 0, "angle_from_the_leaving_atom": 78}, {"atoms": "Al6–O14", "group": "OH₂", "length_ang": 1.896, "bond_order": 0.39, "charge": -0.72, "hydrogen_bonds_accepted": 0, "angle_from_the_leaving_atom": 77}]}, {"point": "the products' complex", "molecules": "AlH₉O₆F⁺ + AlH₄O₄⁻ + H₂O", "free_energy_at_25_C_kJ_per_mol": {"ωB97M-V": -1.0, "PBE0-D3(BJ)": 6.7, "r²SCAN-D4": -12.1, "LC-ωPBE-D3(BJ)": 4.2, "ωB97M-V in C-PCM": -16.4}, "energy_without_thermal_terms_by_ωB97M-V_kJ_per_mol": -76.1, "centre": "Al6", "centre's_charge": 1.49, "centre's_neighbours": [{"atoms": "Al6–O5", "group": "OH(Al), which leaves", "length_ang": 3.816, "bond_order": 0, "charge": -0.92, "hydrogen_bonds_accepted": 1}, {"atoms": "Al6–O7", "group": "OH₂", "length_ang": 1.926, "bond_order": 0.38, "charge": -0.73, "hydrogen_bonds_accepted": 0}, {"atoms": "Al6–O8", "group": "OH₂", "length_ang": 1.914, "bond_order": 0.37, "charge": -0.73, "hydrogen_bonds_accepted": 0}, {"atoms": "Al6–F9", "group": "F", "length_ang": 1.751, "bond_order": 0.49, "charge": -0.69, "hydrogen_bonds_accepted": 0}, {"atoms": "Al6–O10", "group": "O(O)", "length_ang": 1.865, "bond_order": 0.44, "charge": -0.58, "hydrogen_bonds_accepted": 1}, {"atoms": "Al6–O13", "group": "OH₂", "length_ang": 1.986, "bond_order": 0.32, "charge": -0.7, "hydrogen_bonds_accepted": 0}, {"atoms": "Al6–O14", "group": "OH₂", "length_ang": 1.984, "bond_order": 0.34, "charge": -0.71, "hydrogen_bonds_accepted": 0}]}], "barrier": {"at_25_C_kJ_per_mol": {"ωB97M-V": 50.7, "PBE0-D3(BJ)": 45.0, "r²SCAN-D4": 45.2, "LC-ωPBE-D3(BJ)": 49.9, "ωB97M-V in C-PCM": 58.8}, "range_over_the_methods_kJ_per_mol": 13.8, "that_range_as_percent_of_ωB97M-V's_barrier": 27, "by_ωB97M-V_it_runs": "from the reactants' complex to saddle 3", "its_parts_by_ωB97M-V_kJ_per_mol": {"energy_in_a_vacuum": 69.1, "the_continuum": -17.4, "zero_point_energy": -4.1, "thermal_enthalpy": -3.3, "minus_T_times_entropy": 6.4}, "the_same_rise_by_the_structures'_B3LYP-D4_kJ_per_mol": 43.3}, "rates": [{"celsius": 25, "barrier_by_ωB97M-V_kJ_per_mol": 50.7, "log10_of_the_rate_per_second_with_1_mol_per_L_of_etchant": {"ωB97M-V": 3.9, "PBE0-D3(BJ)": 4.9, "r²SCAN-D4": 4.9, "LC-ωPBE-D3(BJ)": 4.0, "ωB97M-V in C-PCM": 2.5}}, {"celsius": 80, "barrier_by_ωB97M-V_kJ_per_mol": 51.8, "log10_of_the_rate_per_second_with_1_mol_per_L_of_etchant": {"ωB97M-V": 5.2, "PBE0-D3(BJ)": 6.0, "r²SCAN-D4": 6.0, "LC-ωPBE-D3(BJ)": 5.3, "ωB97M-V in C-PCM": 4.0}}], "net_reaction": {"about": "That bond's reaction with the neutral reagent, between separate molecules in the continuum with no explicit water, each at 1 mol/L but for water, which is pure. The form of [OH][Al]([OH])(<-[OH2])[O][Al]([OH])(<-[OH2])[F] that is used has OH(Al) and OH(Al)(Al) in place of the named form's O(Al)(Al) and OH₂(Al), since none was found that is clearly lower by ωB97M-V. Against eight measured equilibria, ωB97M-V's net reactions are 28 kJ/mol (109%) too favourable for the four in which HF replaces a borate's OH, and 6 (47%) off on average for the rest.", "smiles": "OO + [OH][Al]([OH])(<-[OH2])[O][Al]([OH])(<-[OH2])[F] >> O[O][Al]([OH])(<-[OH2])[F] + [OH][Al]([OH])([OH])<-[OH2]", "free_energy_at_25_C_kJ_per_mol": {"ωB97M-V": 52.3, "PBE0-D3(BJ)": 61.0, "r²SCAN-D4": 57.7, "LC-ωPBE-D3(BJ)": 58.6, "CCSD(T)": 50.4, "ωB97M-V in C-PCM": 63.0}, "energy_without_thermal_terms_by_ωB97M-V_kJ_per_mol": 66.5}, "other_saddles_or_held_points": {"about": "These are the structures' own B3LYP-D4 energies, with no thermal terms, above the reactants' complex. None is on the paths above.", "list": [{"between": ["the products' complex", "intermediate 1"], "is_a_saddle": true, "energy_kJ_per_mol": 62.5, "changing_bonds_ang": ["O–H 1.08", "O–Al 2.68", "O–H 1.38"]}]}, "starts_in_the_search": 10897, "series": ["M(OH)F(H₂O)–OM(OH)₂(H₂O), in which what changes is the element M", "Al(OH)F(H₂O)–OAl(OH)₂(H₂O) with each etchant"], "structures_ang": {"the separate cluster": ["O 0.188 0.718 1.629", "Al 0.192 -1.062 1.179", "O -1.092 -1.933 1.940", "O 1.684 -1.847 1.555", "O -0.029 -0.816 -0.615", "Al -0.517 0.610 -1.654", "O 0.521 0.800 -3.027", "O -0.513 1.889 -0.435", "F -2.091 0.299 -2.218", "H -0.220 1.012 2.460", "H -2.003 -1.649 1.789", "H 2.509 -1.476 1.215", "H 0.140 -1.624 -1.130", "H 1.460 0.973 -2.879", "H -0.104 1.355 0.838", "H -0.126 2.751 -0.647"], "the reactants' complex": ["O 1.277 -0.929 1.743", "Al 1.817 0.345 0.629", "O 1.316 1.964 1.093", "O 3.528 0.328 0.297", "O 0.808 -0.021 -0.822", "Al -0.948 -0.724 -1.133", "O -0.429 -2.128 0.160", "O -0.049 -1.857 -2.563", "F -2.413 -1.643 -1.466", "O -0.920 2.824 0.063", "O -0.638 3.004 -1.344", "O -1.117 -0.373 2.864", "O -1.750 0.263 0.342", "O -1.241 0.659 -2.288", "H 1.940 -1.417 2.252", "H 1.821 2.481 1.734", "H 3.956 -0.523 0.135", "H -1.161 -2.562 0.624", "H 0.233 -1.831 0.855", "H -0.546 -2.654 -2.812", "H 0.858 -2.153 -2.378", "H 1.067 0.499 -1.599", "H -0.020 2.581 0.455", "H -0.885 2.097 -1.741", "H -0.172 -0.548 2.623", "H -1.563 1.236 0.276", "H -1.562 0.011 1.290", "H -2.108 0.655 -2.714", "H -1.100 0.417 3.424"], "saddle 1": ["O 2.357 -1.497 1.073", "Al 2.700 -0.326 -0.203", "O 2.358 1.290 0.425", "O 4.243 -0.363 -1.001", "O 1.347 -0.760 -1.337", "Al -0.532 -0.870 -1.114", "O -0.206 -1.358 0.678", "O -2.412 -0.642 -0.581", "F -0.807 -2.453 -1.769", "O -0.199 1.458 -0.069", "O -0.249 2.367 -1.189", "O -2.613 1.407 1.107", "O -1.750 -0.650 2.711", "O -0.768 0.241 -2.518", "H 2.710 -1.334 1.959", "H 2.836 2.042 0.049", "H 4.564 -1.201 -1.359", "H 0.746 -1.480 0.987", "H -0.774 -1.083 1.456", "H -2.632 0.140 0.001", "H -2.809 -1.415 -0.148", "H 1.558 -0.625 -2.273", "H 0.783 1.471 0.186", "H -0.455 1.688 -1.912", "H -1.722 1.707 0.808", "H -1.240 -0.358 3.483", "H -2.162 0.165 2.348", "H -1.669 0.267 -2.866", "H -3.205 2.174 1.065"], "intermediate 1": ["O 1.700 -1.017 1.311", "Al 2.061 0.332 0.220", "O 1.464 1.850 0.908", "O 3.678 0.499 -0.386", "O 0.827 -0.059 -1.039", "Al -1.086 -0.030 -0.915", "O -0.893 -0.517 0.952", "O -1.059 -1.906 -1.419", "F -2.827 -0.005 -0.684", "O -0.890 1.937 -0.154", "O -0.807 2.885 -1.243", "O -1.933 1.151 2.744", "O 0.886 -3.170 -0.176", "O -1.106 0.722 -2.581", "H 2.119 -1.078 2.180", "H 2.011 2.645 0.858", "H 4.162 -0.295 -0.652", "H 0.005 -0.788 1.284", "H -1.304 0.081 1.638", "H -1.896 -2.384 -1.307", "H -0.344 -2.452 -0.957", "H 1.095 0.073 -1.961", "H 0.025 2.019 0.298", "H -0.897 2.230 -2.010", "H -1.999 1.996 2.270", "H 1.239 -2.475 0.434", "H 0.585 -3.891 0.398", "H -1.972 0.706 -3.011", "H -2.845 0.940 3.000"], "saddle 2": ["O 2.619 -0.277 0.543", "Al 2.370 0.981 -0.678", "O 1.786 2.485 0.038", "O 3.756 1.345 -1.680", "O 1.060 0.231 -1.665", "Al -0.576 -0.579 -1.056", "O 0.541 -1.754 0.065", "O -2.132 -1.334 -0.396", "F -0.559 -1.617 -2.487", "O -0.475 0.640 0.432", "O -0.792 2.027 0.163", "O -1.076 0.032 2.743", "O -2.331 -1.895 2.015", "O -1.556 0.868 -2.028", "H 2.888 -0.027 1.436", "H 2.115 3.316 -0.330", "H 4.230 0.609 -2.090", "H 0.102 -2.138 0.840", "H 1.377 -1.281 0.390", "H -2.461 -2.052 -0.953", "H -2.294 -1.693 0.964", "H 1.262 0.024 -2.589", "H 0.140 2.403 0.100", "H -2.507 0.702 -2.133", "H -0.776 0.353 1.767", "H -3.260 -1.838 2.291", "H -1.705 -0.936 2.481", "H -1.473 1.636 -1.405", "H -0.274 -0.230 3.224"], "intermediate 2": ["O 0.250 1.112 -2.339", "Al -1.107 1.857 -1.483", "O -2.310 2.635 -2.482", "O -0.558 2.981 -0.241", "O -1.811 0.402 -0.669", "Al -0.868 -0.915 0.321", "O 0.159 -2.298 1.311", "O -1.814 -0.496 1.997", "F -2.060 -2.141 -0.067", "O 0.407 0.361 0.852", "O -0.067 1.367 1.789", "O 2.491 -2.248 0.014", "O 3.036 0.195 0.969", "O 0.273 -1.240 -1.220", "H 1.057 1.623 -2.486", "H -2.611 2.175 -3.277", "H -1.080 3.781 -0.089", "H -0.275 -3.166 1.320", "H 1.084 -2.448 0.973", "H -2.778 -0.390 1.952", "H -1.428 0.384 2.251", "H -2.710 0.146 -0.917", "H -0.294 2.109 1.152", "H 0.412 -0.381 -1.734", "H 3.200 -2.892 -0.126", "H 2.039 0.309 0.974", "H 3.301 0.216 1.901", "H 1.158 -1.623 -1.019", "H 2.902 -1.417 0.376"], "saddle 3": ["O 1.945 1.398 0.484", "Al 1.841 -0.384 0.589", "O 3.456 -1.032 0.464", "O 0.920 -0.914 2.012", "O 0.653 -0.769 -0.659", "Al -1.790 0.748 0.063", "O -0.536 1.983 0.829", "O -1.532 -0.354 1.575", "F -3.171 1.664 0.527", "O -2.483 -0.626 -0.923", "O -2.857 -1.807 -0.159", "O 1.135 2.357 -1.918", "O -0.607 -3.112 -0.818", "O -1.281 1.500 -1.602", "H 2.604 1.885 0.998", "H 3.587 -1.973 0.637", "H 1.275 -0.777 2.900", "H -0.698 2.188 1.764", "H 0.470 1.834 0.736", "H -2.011 -1.190 1.375", "H -0.563 -0.595 1.831", "H 0.800 -0.411 -1.544", "H -2.112 -2.426 -0.397", "H -1.530 0.983 -2.385", "H 1.579 2.019 -1.099", "H -0.079 -2.266 -0.746", "H -0.267 -3.686 -0.115", "H -0.330 1.843 -1.759", "H 1.583 1.921 -2.659"], "the products' complex": ["O 4.132 -1.717 0.677", "Al 2.530 -1.147 0.251", "O 1.342 -2.180 1.055", "O 2.161 -1.224 -1.489", "O 2.253 0.560 0.664", "Al -1.235 0.714 -0.876", "O -0.242 -0.538 -1.950", "O 0.348 1.740 -0.549", "F -1.695 1.657 -2.278", "O -0.893 -0.119 0.757", "O -1.200 -1.535 0.776", "O -1.897 1.315 2.702", "O -2.762 -0.531 -1.127", "O -2.391 1.954 0.154", "H 4.895 -1.245 0.319", "H 1.555 -3.118 1.151", "H 2.754 -0.762 -2.098", "H -0.699 -1.306 -2.324", "H 0.735 -0.812 -1.767", "H -1.424 0.649 2.123", "H 0.712 2.271 -1.273", "H 1.131 1.285 -0.053", "H -0.272 -1.915 0.845", "H -1.197 1.811 3.153", "H -2.293 1.945 1.145", "H 2.327 0.832 1.589", "H -2.597 -1.274 -0.505", "H -2.431 2.877 -0.140", "H -3.648 -0.186 -0.930"]}, "run_times": ["search by a learned potential (OrbMol-v2) plus a model of solvation (29 atoms): 622 s on 32 vCPUs (AMD EPYC).", "convergence of saddles, with the descents to their ends, by B3LYP-D4 in C-PCM water, in PySCF, 5 runs (29 atoms): 325 to 1,722 s each on 16 vCPUs (AMD EPYC).", "relaxation of the lowest candidates by B3LYP-D4 in C-PCM water, in PySCF, 6 runs (29 atoms): 157 to 728 s each on 16 vCPUs (AMD EPYC, Intel Xeon).", "search by a learned potential (OrbMol-v2) plus a model of solvation, 7 runs (13 to 29 atoms): 55 to 1,195 s each on 16 vCPUs (AMD EPYC).", "vibrations by B3LYP-D4 in C-PCM water, in PySCF, 7 runs (29 atoms): 746 to 1,099 s each on 32 vCPUs (AMD EPYC, Intel Xeon).", "def2-TZVPD single points in PySCF, in four functionals in SMD water, and in ωB97M-V also in C-PCM and a vacuum, 10 runs (29 atoms): 612 to 887 s each on 8 vCPUs (AMD EPYC, Intel Xeon).", "relaxation of the lowest candidates by B3LYP-D4 in C-PCM water, in PySCF, 2 runs (16 atoms): 153 to 244 s each on 8 vCPUs (AMD EPYC).", "vibrations by B3LYP-D4 in C-PCM water, in PySCF, 2 runs (16 atoms): 199 to 243 s each on 16 vCPUs (AMD EPYC).", "def2-TZVPD single points in PySCF, in four functionals in SMD water, and in ωB97M-V also in C-PCM and a vacuum, 6 runs (4 to 16 atoms): 22 to 351 s each on 4 vCPUs (AMD EPYC, Intel Xeon).", "relaxation of the lowest candidates by B3LYP-D4 in C-PCM water, in PySCF, 4 runs (4 to 13 atoms): 19 to 145 s each on 4 vCPUs (AMD EPYC).", "vibrations by B3LYP-D4 in C-PCM water, in PySCF, 4 runs (4 to 13 atoms): 13 to 184 s each on 4 vCPUs (AMD EPYC, Intel Xeon).", "search by a learned potential (OrbMol-v2) plus a model of solvation, 3 runs (4 to 10 atoms): 60 to 290 s each on 4 vCPUs (AMD EPYC)."]}